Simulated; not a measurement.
{"formula": "Dy2V2O7", "space_group": "Fd-3m", "property": "orbital make-up of the electronic states", "method": {"name": "r²SCAN+U (U = 1 eV on V), with Löwdin's projections of the states", "program": "our DFT code", "known_error": "In our tests on eleven compounds of Cr to Ni, VASP's U, which acts on other orbitals than our DFT code's, gave the d states 1 to 9 points more of the valence edge, in one made the lowest empty state another band's, and moved the d states' centre up by up to 0.4 eV and the anion's p down by up to 0.6 in the five where those were compared, while another choice of orbitals often changes a share by 10 to 60% of itself."}, "notes": ["Our DFT code projects the states on free atoms' orbitals, made orthogonal by Löwdin's method, and our own script averages over energy, so counts and shares are approximate.", "A shell's centre is the mean energy of the middle 80% of its filled states, over all its element's atoms, and its marks are the means around their 10% and 90% points. Its count includes its share of the bonds, so a formally empty shell has one too.", "What a shell has below the lowest energy that is counted, as in the 2s bands of N, O and F, is left out, so its count can be short.", "Energies are from the valence-band top, and states are counted down to −12 eV. A shell may have gaps between its marks, so its centre is a mean and needn't be a level. Weight in a distant band can pull a mark far out, and the centre too.", "The U lowers the filled states of the shell that it acts on and raises the empty ones, so these figures depend on its size.", "The shares of the highest filled and the lowest empty state are means over any states that are degenerate with them. Those within 0.3 eV can differ, since a flatter band nearby can outweigh that state.", "The rest of the states lies in shells that aren't named, such as most elements' outer s, or in no orbital, as between the atoms. Most metals' empty p shells aren't projected on, so their neighbours' counts and shares take in part of that weight.", "The d shell of Dy is wide enough to take in part of the neighbours' states, so its weight in the filled states can be too high.", "The remaining notes are on the crystal's structure and ground state.", "Dy is calculated as trivalent, with its 4f electrons held in the core, so their moment and levels are left out. Its PAW file is pslibrary's, regenerated with an added f projector that was set by agreement with VASP.", "r²SCAN+U can choose the wrong magnetic order, or give one to a crystal that really has none.", "A U can give moments to a compound with one d electron that really has none, as it does the metal SrVO₃, and VO₂, whose ions really pair."], "caution": "The crystal's structure or ground state is in some doubt; see the notes after the results.", "values": {"filled_shells": {"Dy 5d": {"electrons_per_atom": 1.2, "centre_eV": -4.22, "lower_mark_eV": -5.6, "upper_mark_eV": -2.3}, "V 3d": {"electrons_per_atom": 2.9, "centre_eV": -3.43, "lower_mark_eV": -5.6, "upper_mark_eV": -0.1}, "O 2p": {"electrons_per_atom": 4.9, "centre_eV": -3.54, "lower_mark_eV": -5.5, "upper_mark_eV": -1.8}}, "shares_within_0.3_eV_of_the_valence_band_top_percent": {"V 3d": 70, "O 2p": 26, "Dy 5d": 1, "the rest": 3}, "shares_within_0.3_eV_of_the_conduction_band_bottom_percent": {"V 3d": 89, "O 2p": 8, "the rest": 2}, "shares_of_the_highest_filled_state_percent": {"V 3d": 64, "O 2p": 32, "Dy 5d": 1, "the rest": 3}, "shares_of_the_lowest_empty_state_percent": {"V 3d": 96, "O 2p": 1, "the rest": 2}, "other_spins_edge_below_the_valence_band_top_eV": 1.3, "other_spins_edge_above_the_conduction_band_bottom_eV": 1.01, "top_and_bottom_have_opposite_spins": false}, "structure": {"origin_choice": 2, "cell": {"a": 9.994}, "sites": [["Dy", "16c", 0, 0, 0], ["V", "16d", 0.5, 0.5, 0.5], ["O", "8a", 0.125, 0.125, 0.125], ["O", "48f", 0.4197, 0.125, 0.125]], "relaxed_in": "r²SCAN+U (U = 1 eV on V)", "starting_structure": "a calculated one from the Materials Project"}, "ground_state": {"method": "r²SCAN+U", "program": "our DFT code", "energy_above_hull_meV_per_atom": 46, "magnetic_order_without_4f_moments": "ferromagnetic"}, "notes_on_the_results": {"notes": ["The remaining notes are on the crystal's structure and ground state.", "Learned potentials relaxed some other structures of this formula and put them higher, and DFT didn't calculate them, so one may still be lower.", "The electrons with a U may settle in several states, and this is the lowest that a search found in this cell."]}, "run_times": {"this_property": ["Our DFT code, r²SCAN+U single point with density of states (22 atoms, 5×5×5 k-mesh, 10×10×10 k-mesh for the density of states, spin-polarised): 29 s on 16 vCPUs (AMD EPYC)."]}}